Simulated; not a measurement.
{"material": "amorphous Fe₆₇Co₁₈Nb₈P₇", "nominal_atomic_percent": {"Co": 18.0, "Fe": 67.0, "Nb": 8.0, "P": 7.0}, "how_its_cells_were_made": "The learned potential PET-OMat-S 1.0 cooled 4 melts of about 100 atoms (starting temperature 1700 to 2100 K) at 19 to 180 K/ps, with its pressure corrected to DFT's, to 45% of their starting temperature, and then to 300 K in a few ps. VASP, in r²SCAN at one k-point, with collinear spin from a ferromagnetic start, then relaxed each glass's atoms and volume at 0 K. So fast a quench leaves more disorder than a real glass has, and the composition may really crystallise or unmix.", "cell": "Number 2 of 4. One cell's values scatter about the glass's.", "atoms_in_the_cell": {"Co": 19, "Fe": 69, "Nb": 8, "P": 7}, "structure": {"method": "A learned potential's quench, relaxed in r²SCAN by VASP.", "cubic_cell_side_angstrom": 10.803, "positions_angstrom": {"Co": [[7.17, 9.36, 3.97], [8.64, 1.57, 1.59], [3.32, 4.48, 9.9], [7.23, 0.0, 6.05], [6.42, 10.61, 8.26], [7.84, 10.21, 1.78], [4.73, 10.03, 4.77], [2.79, 10.05, 9.49], [9.51, 6.55, 2.16], [4.56, 0.83, 9.26], [9.73, 10.8, 0.12], [2.73, 1.29, 7.68], [0.69, 3.89, 10.38], [9.57, 1.15, 6.05], [3.76, 7.27, 9.92], [0.84, 8.52, 4.2], [7.09, 3.61, 0.5], [4.35, 7.68, 5.96], [0.53, 0.09, 4.62]], "Fe": [[1.43, 10.54, 0.63], [0.51, 1.35, 9.05], [6.12, 1.2, 1.22], [1.74, 1.91, 3.28], [4.33, 2.97, 8.25], [5.23, 1.41, 6.21], [10.06, 3.11, 7.97], [10.48, 6.54, 4.9], [6.39, 6.44, 6.64], [2.49, 10.2, 3.07], [9.52, 3.94, 5.8], [2.96, 4.43, 3.38], [5.18, 5.18, 0.45], [7.42, 7.96, 1.97], [10.65, 6.14, 0.16], [7.01, 5.46, 2.54], [1.82, 3.51, 8.27], [6.06, 4.68, 9.06], [4.78, 2.81, 10.67], [7.66, 2.37, 5.14], [5.2, 7.45, 1.37], [3.66, 0.71, 1.05], [9.31, 4.82, 3.6], [5.12, 3.29, 2.13], [2.79, 0.68, 5.37], [5.13, 9.75, 2.44], [2.89, 8.15, 7.89], [0.77, 7.45, 6.95], [7.62, 2.25, 7.44], [2.61, 9.0, 5.46], [1.41, 8.08, 10.18], [1.02, 6.27, 3.06], [7.21, 4.93, 4.95], [0.81, 2.2, 6.14], [7.82, 8.62, 7.5], [9.1, 6.41, 6.73], [1.01, 8.31, 1.86], [9.51, 8.71, 3.17], [9.96, 8.1, 8.69], [7.49, 3.1, 2.89], [0.38, 1.99, 1.01], [8.67, 4.4, 9.57], [4.19, 10.15, 7.26], [2.52, 1.99, 10.03], [9.26, 4.05, 1.22], [5.47, 8.15, 8.18], [2.28, 6.28, 5.26], [7.83, 6.12, 0.37], [7.89, 6.54, 8.76], [0.81, 4.98, 6.74], [3.19, 8.86, 1.0], [10.62, 10.68, 2.37], [3.3, 7.72, 3.35], [8.12, 7.09, 4.42], [9.78, 8.48, 0.62], [0.69, 4.18, 2.04], [6.38, 0.89, 3.66], [5.45, 3.23, 4.4], [1.66, 6.02, 9.07], [5.76, 7.44, 3.92], [0.87, 4.23, 4.5], [9.21, 2.22, 10.18], [8.73, 0.26, 3.95], [2.78, 3.23, 1.27], [4.68, 5.48, 4.94], [4.07, 1.44, 3.43], [7.81, 8.7, 10.01], [5.76, 3.88, 6.66], [6.74, 2.02, 9.56]], "Nb": [[10.06, 2.37, 3.58], [5.35, 9.56, 10.56], [2.54, 6.07, 1.02], [1.04, 10.23, 7.13], [9.03, 0.08, 8.3], [3.12, 3.36, 5.77], [9.54, 9.11, 5.83], [3.79, 5.63, 7.58]], "P": [[0.3, 9.91, 9.49], [7.57, 0.15, 10.44], [6.29, 8.73, 5.91], [10.32, 5.66, 8.6], [5.99, 7.02, 10.04], [4.62, 5.69, 2.63], [7.78, 4.6, 7.34]]}}, "density": {"method": "The volume that VASP's r²SCAN gave after the learned potential's quench.", "known_error": "Against 31 measured amorphous metals it was 3% high on average, and its root-mean-square error in a change was 9%.", "g_per_cm3": 7.81}}